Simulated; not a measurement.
{"material": "5 layers of WS₂, stacked as AbA BcB CaC AbA BcB", "series": ["5 layers of WS₂: the stacking changes", "WS₂ in rhombohedral (ABC) stacking: the number of layers changes"], "method": "Plane-wave PAW DFT in VASP, with static nuclei and a dipole correction, for a free-standing stack. It's relaxed in r²SCAN+rVV10 at 380 eV and 12×12 k-points, and again in each of rev-vdW-DF2, optB86b-vdW and LDA, on that method's own lattice. The lattice is the lone layer's. HSE06-D3(BJ) gives single points on the r²SCAN+rVV10 structures, at 350 eV and 6×6 k-points. Levels are generalised Kohn–Sham ones, on the mesh and the lines of symmetry, or for HSE06 on its mesh and at the main method's edges and valleys. Spin–orbit coupling is left out unless it's named, and starts with spin were tried in r²SCAN+rVV10. Each layer's type of structure is assumed, and it may never have been made in that form. The stacking is chosen, and keeps its threefold symmetry. It needn't be the lowest. The FFT grids are set by hand, so that compared runs share them, and VASP warns wherever one is under its accurate size.", "definitions": "A stacking's letters are its planes' sites from the bottom, with capitals for the anions and a space between layers. Two layers are parallel if the sites run the same way from the first plane of each to its second. The binding energy is against the layers alone on the same lattice, per area of one interface, and a spacing is between the facing planes of atoms. The potential's step is the electrostatic potential in the vacuum above less that below, and so is positive where the dipole points up. An electron's vacuum level is that much higher below than above. The polarisation is the dipole per area, which is ε₀ times the step. The moved electrons are those that cross the middle of a gap as the layers are put together.", "known_errors": ["Against measurements, r²SCAN+rVV10's mean absolute error, as a share of their mean, is 16% for the steps of BN's and four dichalcogenides' parallel stacks of 2 to 6 layers (chiefly Wang et al., arXiv:2108.07659, and Cao et al., arXiv:2407.20303; 14 values, mostly too low; 18% in changes between like cases, with 13 of 16 the right way; mark met); 0.3% for hexagonal layers' lattice constants, against their bulk crystals' (11 values, mostly too high; 2.2% in changes between like cases, with 53 of 53 the right way; mark met); 1.6% for the distances between layers' middles, against their bulk crystals' (13 values, mostly too high; 3.4% in changes between like cases, with 67 of 67 the right way; mark met). The marks are our own, and were set beforehand.", "r²SCAN+rVV10's steps are 10% off measured ones in bilayers and 20% in thicker stacks, for BN and dichalcogenides. It puts MoS₂'s above those of WS₂, MoSe₂ and WSe₂, where the one study of all four puts it lowest.", "The LDA has no long-range dispersion. Its binding energies in an early sample of bilayers differ from r²SCAN+rVV10's by 34% (144 cases, mostly below, and 50% at worst).", "Band edges and gaps weren't checked against measurements. These methods' gaps, HSE06's included, are usually under a free layer's quasiparticle gap."], "layers": [{"layer": "WS₂", "structure": "trigonal prismatic (H)", "r²SCAN+rVV10": {"own_lattice_constant_A": 3.173, "strain_percent": 0.0, "size_of_its_own_step_V": 0.0}}], "each_layer_against_the_one_below": ["parallel", "parallel", "parallel", "parallel"], "lattice_constant_A": {"r²SCAN+rVV10": 3.173, "rev-vdW-DF2": 3.17, "optB86b-vdW": 3.168, "LDA": 3.131}, "binding_energy_meV_per_A2": {"r²SCAN+rVV10": 22.32, "LDA": 12.1}, "spacings_from_the_bottom_A": {"r²SCAN+rVV10": [3.131, 3.12, 3.12, 3.131], "rev-vdW-DF2": [3.051, 3.05, 3.05, 3.051], "optB86b-vdW": [3.067, 3.065, 3.065, 3.067], "LDA": [2.937, 2.943, 2.943, 2.937]}, "potential's_step_mV": {"r²SCAN+rVV10": -217.7, "rev-vdW-DF2": -244.4, "optB86b-vdW": -230.2, "LDA": -316.3, "HSE06-D3(BJ)": -195.3}, "methods_agree_on_its_sign": "yes", "polarisation_pC_per_m": {"r²SCAN+rVV10": -1.928, "rev-vdW-DF2": -2.164, "optB86b-vdW": -2.038, "LDA": -2.801, "HSE06-D3(BJ)": -1.729}, "rise_of_the_mean_potential_at_the_atoms_from_each_layer_to_the_next_mV": {"r²SCAN+rVV10": [-46.4, -54.7, -55.3, -60.6], "rev-vdW-DF2": [-52.2, -61.1, -61.2, -68.8], "rev-vdW-DF2 with spin–orbit coupling": [-51.7, -60.7, -60.9, -68.5], "optB86b-vdW": [-49.6, -57.6, -57.8, -64.4], "LDA": [-66.7, -78.6, -78.5, -90.9], "HSE06": [-41.6, -49.2, -49.6, -54.4]}, "electrons_moved_up_across_each_gap_1e12_per_cm2": {"r²SCAN+rVV10": [1.64, 1.69, 1.69, 1.7]}, "gap_eV": {"r²SCAN+rVV10": 1.204, "rev-vdW-DF2": 1.036, "rev-vdW-DF2 with spin–orbit coupling": 0.904, "optB86b-vdW": 1.071, "LDA": 0.893, "HSE06": 1.611}, "valence_and_conduction_edges_against_the_vacuum_above_eV": {"r²SCAN+rVV10": [-5.41, -4.206], "rev-vdW-DF2": [-5.454, -4.418], "rev-vdW-DF2 with spin–orbit coupling": [-5.448, -4.544], "optB86b-vdW": [-5.419, -4.348], "LDA": [-5.397, -4.504], "HSE06": [-5.604, -3.993]}, "their_places": {"r²SCAN+rVV10": ["Γ, with 1%, 10%, 31%, 42% and 15% on the layers from the bottom", "K, with 100%, 0%, 0%, 0% and 0% on the layers from the bottom"], "rev-vdW-DF2 with spin–orbit coupling": ["Γ, with 1%, 8%, 29%, 45% and 17% on the layers from the bottom", "0.53 of the way from Γ to K, with 33%, 39%, 20%, 6% and 1% on the layers from the bottom"], "HSE06": ["Γ, with 2%, 12%, 33%, 40% and 14% on the layers from the bottom", "K, with 100%, 0%, 0%, 0% and 0% on the layers from the bottom"]}, "r²SCAN+rVV10_structure": {"cell_A": [[2.7482, -1.5867, 0.0], [2.7482, 1.5867, 0.0], [0.0, 0.0, 43.0]], "fractional_positions": {"S": "0.0000 0.0000 0.1727; 0.0000 0.0000 0.2455; 0.3333 0.3333 0.3183; 0.3333 0.3333 0.3910; 0.6667 0.6667 0.4636; 0.6667 0.6667 0.5364; 0.0000 0.0000 0.6090; 0.0000 0.0000 0.6817; 0.3333 0.3333 0.7545; 0.3333 0.3333 0.8273", "W": "0.3333 0.3333 0.2091; 0.6667 0.6667 0.3546; 0.0000 0.0000 0.5000; 0.3333 0.3333 0.6453; 0.6667 0.6667 0.7909"}}, "run_times": ["r²SCAN+rVV10 relaxation in VASP, 3 runs (3 atoms): 62 to 98 s each on 8 vCPUs (AMD EPYC).", "r²SCAN+rVV10 relaxation in VASP (15 atoms): 630 s on 16 vCPUs (AMD EPYC).", "r²SCAN+rVV10 single point and bands in VASP (15 atoms): 496 s on 32 vCPUs (AMD EPYC).", "rev-vdW-DF2 relaxation in VASP, 3 runs (3 to 15 atoms): 80 to 264 s each on 8 vCPUs (AMD EPYC).", "rev-vdW-DF2 single point and bands in VASP (15 atoms): 300 s on 16 vCPUs (AMD EPYC).", "rev-vdW-DF2 single point and bands with spin–orbit coupling in VASP (15 atoms): 913 s on 32 vCPUs (AMD EPYC).", "optB86b-vdW relaxation in VASP, 3 runs (3 to 15 atoms): 68 to 419 s each on 8 vCPUs (AMD EPYC).", "optB86b-vdW single point and bands in VASP (15 atoms): 277 s on 16 vCPUs (AMD EPYC).", "LDA relaxation in VASP, 3 runs (3 to 15 atoms): 35 to 445 s each on 8 vCPUs (AMD EPYC).", "LDA single point and bands in VASP (15 atoms): 159 s on 16 vCPUs (Intel Xeon).", "r²SCAN+rVV10 single points with spin in VASP (15 atoms): 1,154 s on 16 vCPUs (Intel Xeon).", "r²SCAN+rVV10 single points of the layers, together and alone, in VASP (15 atoms): 468 s on 16 vCPUs (Intel Xeon).", "HSE06-D3(BJ) single point in VASP (15 atoms): 2,898 s on 32 vCPUs (AMD EPYC)."]}